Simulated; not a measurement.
{"formula": "Cs2CdI4", "space_group": "P2_1/m", "property": "spin–orbit splittings at the band edges", "method": {"name": "r²SCAN with spin–orbit coupling", "program": "dft", "known_error": "In our tests on 11 semiconductors with no atom heavier than tellurium, r²SCAN's split-off energies were typically 5% under the measured ones (in Carrier and Wei, arXiv:cond-mat/0403409), while its gaps are usually too narrow, and its spin splittings have had only one test against measurement (Sakano et al., arXiv:1205.3005)."}, "notes": ["The bands, and so the gap, were made self-consistent with spin–orbit coupling, with no atom moved.", "The crystal has an inversion, which with time reversal keeps every level twofold, so no band's spins are split.", "The remaining notes are on the crystal's structure and ground state.", "The gap of a halide in r²SCAN+rVV10 is typically 25 to 35% too narrow, by our tests.", "With spin–orbit coupling a gap in r²SCAN+rVV10 is usually too narrow, so it needn't be nearer the real one than the gap without."], "structure": {"cell": {"a": 7.784, "b": 8.287, "c": 11.015, "beta": 110.95}, "sites": [["Cs", "2e", 0.1575, 0.25, 0.4655], ["Cs", "2e", 0.712, 0.25, 0.9084], ["Cd", "2e", 0.5895, 0.25, 0.2793], ["I", "2e", 0.2155, 0.25, 0.1386], ["I", "2e", 0.6891, 0.25, 0.5517], ["I", "4f", 0.2401, 0.0142, 0.786]], "relaxed_in": "r²SCAN+rVV10", "starting_structure": "a measured one from the Crystallography Open Database"}, "values": {"r²SCAN_gap_without_the_coupling_eV": 3.29, "r²SCAN_gap_with_the_coupling_eV": 3.09, "valence_top_at": "Γ", "conduction_bottom_at": "Γ", "valence_spin_splitting_meV": 0, "valence_spin_splitting_coefficient_α_eV_Å": 0, "conduction_spin_splitting_meV": 0, "conduction_spin_splitting_coefficient_α_eV_Å": 0}, "ground_state": {"method": "r²SCAN+rVV10", "program": "dft", "energy_above_hull_meV_per_atom": 0, "magnetic_order": "none"}, "notes_on_the_results": {"notes": ["Without the coupling, neither edge is a threefold level that lies clear of the other bands, so no split-off energy is given."]}, "run_times": {"this_property": ["r²SCAN single point (14 atoms, 18 k-points): 12 s on 4 vCPUs (AMD EPYC).", "r²SCAN single point (14 atoms, 72 k-points): 18 s on 16 vCPUs (AMD EPYC).", "r²SCAN single point with band energies (14 atoms, 18 k-points, bands at 68 k-points): 23 s on 16 vCPUs (AMD EPYC).", "r²SCAN single point with band energies (14 atoms, 18 k-points, bands at 5 k-points): 25 s on 4 vCPUs (AMD EPYC).", "r²SCAN+SOC single point with band energies (14 atoms, 18 k-points, with a search for the band edges over many further k-points): 32 s on 16 vCPUs (AMD EPYC).", "Together these used 22 vCPU-minutes."]}}